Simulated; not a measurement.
{"formula": "Fe2Rh3Pd2", "space_group": "Cmmm", "property": "orbital make-up of the electronic states", "method": {"name": "r²SCAN, with Löwdin's projections of the states", "program": "our DFT code", "known_error": "In our tests on 61 crystals, our DFT code and VASP agreed within 0.05 eV on a centre and 1 point on a share nine times in ten, but another choice of orbitals often changes a share by 10 to 60% of itself, and typically moves a centre by 0.1 eV, or by 0.3 for an early metal's d and 0.7 for a metal's p."}, "notes": ["Our DFT code projects the states on free atoms' orbitals, made orthogonal by Löwdin's method, and our own script averages over energy, so counts and shares are approximate.", "A shell's centre is the mean energy of the middle 80% of its filled states, over all its element's atoms, and its marks are the means around their 10% and 90% points. Its count includes its share of the bonds, so a formally empty shell has one too.", "Energies are from the Fermi level, and states are counted down to −12 eV. A shell may have gaps between its marks, so its centre is a mean and needn't be a level. Weight in a distant band can pull a mark far out, and the centre too.", "Densities of states are of both spins, and are converged to about 5%, except beside narrow peaks and in dips. Those at the Fermi level are averaged over about 0.1 eV, so beside a steep edge they take in its tail.", "The rest of the states lies in shells that aren't named, such as most elements' outer s, or in no orbital, as between the atoms. Most metals' empty p shells aren't projected on, so their neighbours' counts and shares take in part of that weight.", "The remaining notes are on the crystal's structure and ground state.", "r²SCAN puts the magnetic metals Cr, Fe and Co too low in energy beside many of their compounds, so one that has been made can seem unstable, most of all where that element is among its competing phases.", "r²SCAN can give a metal moments that are too large, or that the real one lacks, and can choose the wrong order."], "values": {"filled_shells": {"Fe 3d": {"electrons_per_atom": 6.5, "centre_eV": -3.39, "lower_mark_eV": -5.3, "upper_mark_eV": -0.8}, "Rh 4d": {"electrons_per_atom": 8.2, "centre_eV": -2.95, "lower_mark_eV": -5.3, "upper_mark_eV": -0.7}, "Pd 4d": {"electrons_per_atom": 9.3, "centre_eV": -2.93, "lower_mark_eV": -4.9, "upper_mark_eV": -1.1}}, "states_at_the_fermi_level_per_eV_per_atom": 0.93, "mean_states_per_eV_per_atom_in_ranges_from_the_fermi_level": {"−1.5 to 0 eV": 1.24, "−0.3 to 0 eV": 0.98, "0 to 0.3 eV": 0.98, "0 to 1.5 eV": 0.85}, "shares_at_the_fermi_level_percent": {"Rh 4d": 54, "Fe 3d": 25, "Pd 4d": 11, "the rest": 10}, "states_at_the_fermi_level_per_eV_per_atom_of_its_element": {"Fe 3d": 0.81, "Rh 4d": 1.17, "Pd 4d": 0.34}}, "structure": {"cell": {"a": 2.7, "b": 26.835, "c": 2.704}, "sites": [["Fe", "4i", 0, 0.1382, 0], ["Rh", "2a", 0, 0, 0], ["Rh", "4j", 0, 0.4294, 0.5], ["Pd", "4j", 0, 0.2944, 0.5]], "relaxed_in": "r²SCAN", "starting_structure": "a calculated one from the Alexandria database"}, "ground_state": {"method": "r²SCAN", "program": "our DFT code", "energy_above_hull_meV_per_atom": 108, "magnetic_order": "antiferromagnetic"}, "notes_on_the_results": {"notes": ["Within 1.5 eV of the Fermi level the density of states, per eV and atom and averaged over about 0.1 eV, is highest (1.69) at the lower end of that range. Within 1.5 eV of the Fermi level it is lowest (0.67) at +0.75 eV."]}, "run_times": {"this_property": ["Our DFT code, r²SCAN single point with density of states (14 atoms, 507 k-points, 1,728-point k-mesh for the density of states, spin-polarised): 73 s on 16 vCPUs (AMD EPYC)."]}}